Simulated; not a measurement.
{"material": "amorphous C₉₅H₅ at 3.457 g/cm³", "family": "covalent amorphous films", "design": {"base": "C", "second": "H", "second_percent": 5, "third": null, "third_percent": 0, "fourth": null, "fourth_percent": 0, "packing": 102}, "nominal_atomic_percent": {"C": 95.0, "H": 5.0}, "method": "Learned potentials (NEPs) cooled 6 melts of about 104 atoms (starting temperature 4000 K) at 35 to 560 K/ps, at the design's density. Of several coolings of each, the amorphous one of lowest energy was annealed by the learned potential PET-MAD. The amorphous ones were 6 from NEP89. r²SCAN+rVV10 then relaxed each glass's atoms at 0 K. Springs hindered gas molecules from forming while it was hot, and where there is Si they also hinder any O from bonding to C or H. The density is an input. So fast a quench leaves far more dangling bonds than a real film has, and the composition may really crystallise or unmix. VASP then calculated the cells in r²SCAN+rVV10 at one k-point, without spin. A cell counts as relaxed if no force is over 0.15 eV/Å. A learned potential proposes how the ions follow a strain or a field, and directions in which it slides are pinned. That can leave one cell's modulus a fifth too high. The moduli are Voigt's averages, an upper bound. Neighbours are counted within 0.4 Å of the sum of their covalent radii but not across four-membered rings, and their means are over the atoms other than hydrogen. The mean bond length averages each kind of bond's median, and leaves out bonds to hydrogen. The formation energy is from the elements' crystals and molecules, whose runs had their own cutoff and k-meshes, with no correction. The electrons' responses are plain r²SCAN's. The spectrum is of independent electrons on a finer mesh, with the empty bands raised by HSE06's shift. The index is at 633 nm, from ε∞ in a finite field, with that spectrum's dispersion. A defect's absorption can pull a cell's index below √ε∞.", "check_against_measurements": {"summary": "Against measurements on deposited films, at their measured densities, this method's mean error, and its root-mean-square error in a change, were: Young's modulus 15% high and 31% (9 cases, and 4 with no value); index 31% high and 76% (10 cases, and 7 with no value); dielectric constant κ 4% low and 23% (13 cases, and 1 with no value). Over amorphous materials of all sorts, they were 1% high and 2% for 50 bond lengths, and 1% high and 13% for 53 coordination numbers. The index did no better than predicting no change. No formation energy or thermal conductivity was compared.", "properties": {"Young's modulus": {"bar": "missed, with an error in a change of 31%, against a bar of 22% and 143% for predicting no change", "least_change_taken_as_resolved": "37%"}, "dielectric constant κ": {"bar": "missed, with an error in a change of 23%, against a bar of 15% and 40% for predicting no change", "least_change_taken_as_resolved": "27%"}, "mean bond length": {"bar": "missed, with an error in a change of 2.7% among films, against a bar of 2% and 22% for predicting no change", "least_change_taken_as_resolved": "4%"}, "mean coordination number": {"bar": "missed, with an error in a change of 13% (15% among films), against a bar of 10% and 69% for predicting no change", "least_change_taken_as_resolved": "17%"}}, "failed": {"refractive index": "an error in a change of 76%, against a bar of 3.5% and 18% for predicting no change"}}, "density_g_per_cm3": {"mean": 3.457, "standard_error": 0.0, "cells": 6}, "youngs_modulus_gpa": {"mean": 994.394, "standard_error": 9.695, "cells": 5}, "mean_coordination": {"mean": 3.907, "standard_error": 0.02, "cells": 6}, "mean_bond_length_angstrom": {"mean": 1.513, "standard_error": 0.005, "cells": 6}, "formation_energy_ev_per_atom": {"mean": 0.565, "standard_error": 0.023, "cells": 6}, "pressure_gpa": {"mean": 32.347, "standard_error": 2.691, "cells": 6}, "reuss_lower_bound_on_youngs_modulus_gpa": 984.652, "neighbours": {"C": {"C": {"number": 3.848, "median_distance_angstrom": 1.513}, "H": {"number": 0.059, "median_distance_angstrom": 1.074}}, "H": {"C": {"number": 1.094, "median_distance_angstrom": 1.074}}}, "notes_on_the_results": {"remarks": ["Cell 1 gave no response to a field. Its Born charges missed their sum rule by over 0.1 e an atom, as a stalled run's can, and it is left out.", "Cell 2 gave no response to a field. The electrons didn't reach self-consistency.", "Cell 2 gave no elastic constants. The learned potential, which proposes the ions' moves, kept sliding into other minima.", "Cell 3 gave no response to a field. Its gap in r²SCAN is under 0.25 eV, which is too narrow for a finite field.", "Cell 4 gave no response to a field. The electrons didn't reach self-consistency.", "HSE06's highest filled and lowest empty levels at Γ, which may be a defect's, lie 0.36, 0.52, 0.45, 0.54 eV apart in the cells. It puts the six levels on each side of the gap 0.86 eV further apart, on average, than r²SCAN does."]}, "run_times": ["melt and quenches on learned NEPs in LAMMPS, and an anneal on PET-MAD-S 1.6, 6 runs (101 to 106 atoms): 7,143 to 7,584 s each on 4 vCPUs (AMD EPYC).", "r²SCAN+rVV10 relaxation in VASP, 6 runs (101 to 106 atoms): 232 to 1,018 s each on 16 vCPUs (AMD EPYC, Intel Xeon).", "r²SCAN response to a field in VASP (106 atoms): 2,094 s on 16 vCPUs (AMD EPYC).", "a step, with no result: 1,890 s on 16 vCPUs (Intel Xeon).", "r²SCAN+rVV10 elastic constants in VASP, 5 runs (101 to 106 atoms): 493 to 1,128 s each on 16 vCPUs (AMD EPYC, Intel Xeon).", "HSE06 levels in VASP, 4 runs (101 to 106 atoms): 135 to 406 s each on 16 vCPUs (AMD EPYC, Intel Xeon).", "r²SCAN optical spectrum in VASP, 4 runs (101 to 106 atoms): 332 to 709 s each on 16 vCPUs (AMD EPYC, Intel Xeon).", "r²SCAN response to a field in VASP, with no result, 3 runs: 28 to 1,668 s each on 16 vCPUs (AMD EPYC, Intel Xeon).", "r²SCAN+rVV10 elastic constants in VASP, with no result: 336 s on 16 vCPUs (AMD EPYC)."]}